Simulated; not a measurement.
{"formula": "LaRh2In", "space_group": "P6_3/mmc", "property": "Bader charges", "method": {"name": "r²SCAN, with Bader's analysis of the density", "program": "our DFT code", "known_error": "In our tests on over 100 crystals, our DFT code's and VASP's mean charges of an element differed by 0.01 e in the median, and by about 0.3 e at most, in perchlorates, where our DFT code's match a calculation with all the electrons."}, "notes": ["A Bader charge is not an oxidation state: in a salt it's usually smaller, and in an alloy it also counts how the atoms share the space.", "Our own script averages the atoms' charges, and gives any maximum of the density on a bond between two like atoms of a non-metal or metalloid to those atoms.", "Electrons between the atoms, as in an electride, count as an atom's unless the density has a maximum there."], "values": {"mean_charges_e": {"La": 1.46, "Rh": -0.88, "In": 0.3}, "mean_basin_volumes_Å3": {"La": 20.9, "Rh": 21.2, "In": 19.8}}, "structure": {"cell": {"a": 4.541, "c": 9.315}, "sites": [["La", "2c", "1/3", "2/3", 0.25], ["Rh", "4f", "1/3", "2/3", 0.582], ["In", "2a", 0, 0, 0]], "relaxed_in": "r²SCAN", "starting_structure": "a calculated one from the Alexandria database"}, "ground_state": {"method": "r²SCAN", "program": "our DFT code", "energy_above_hull_meV_per_atom": 89, "magnetic_order": "none"}, "run_times": {"this_property": ["Our DFT code, r²SCAN single point with Bader charges (8 atoms, 726 k-points): 51 s on 4 vCPUs (Intel Xeon)."]}}